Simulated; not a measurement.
{"formula": "Ba3Mg2Sb4", "space_group": "C2/m", "property": "Mössbauer parameters", "of": {"nucleus": "121Sb"}, "method": {"name": "r²SCAN+rVV10", "program": "dft", "known_error": "In our tests its isomer shifts missed 16 measured ones by 0.5 mm/s on average, and its quadrupole couplings missed 83 measured ones of various elements, three of them Sb's, by 10% in the median."}, "notes": ["The parameters are for atoms at rest. Velocities are for the γ ray of 37.13 keV. The coupling is eQVzz, for the ground level's tabulated quadrupole moment Q of −543 mb (Stone, IAEA, INDC(NDS)-0833, 2021). A site's number counts its element's sites in the structure's order.", "The isomer shift is against InSb, from the density at the nucleus by a straight line that is fitted to the measured shifts of 16 sites. In our tests that line put InSb itself at +0.47 mm/s, and not at zero. How well it ranks similar crystals hasn't been tested.", "Spin–orbit coupling is left out, which can move the gradients at and beside Sb. In our tests it moved some heavy elements' by next to nothing, and Bi's in Bi₂Se₃ by over half."], "caution": "The crystal's structure or ground state is in some doubt; see the notes after the results.", "structure": {"cell": {"a": 18.062, "b": 4.847, "c": 7.8, "beta": 112.28}, "sites": [["Ba", "2a", 0, 0, 0], ["Ba", "4i", 0.1403, 0, 0.5727], ["Mg", "4i", 0.3234, 0, 0.024], ["Sb", "4i", 0.2076, 0, 0.1935], ["Sb", "4i", 0.4892, 0, 0.3102]], "relaxed_in": "r²SCAN+rVV10", "starting_structure": "a calculated one from the Open Quantum Materials Database"}, "values": {"sites": {"Sb1": {"isomer_shift_mm_per_s": 1.17, "quadrupole_coupling_mm_per_s": 2.22, "Vzz_1e21_V_per_m2": -5.07, "asymmetry": 0.41, "Vzz_axis": "at 42° to its shortest bond (to Mg)"}, "Sb2": {"isomer_shift_mm_per_s": 0.59, "quadrupole_coupling_mm_per_s": -18.16, "Vzz_1e21_V_per_m2": 41.4, "asymmetry": 0.28, "Vzz_axis": "towards a neighbouring Sb"}}, "mean_isomer_shift_mm_per_s": 0.88}, "ground_state": {"method": "r²SCAN+rVV10", "program": "dft", "energy_above_hull_meV_per_atom": 0, "magnetic_order": "none"}, "notes_on_the_results": {"notes": ["By Löwdin's projections, Sb1's valence shell holds 1.64 s and 4.43 p electrons, of which the p orbital along the axis of Vzz holds 1.47 electrons, and the two across it 1.48 each on average; Sb2's valence shell holds 1.58 s and 3.87 p electrons, of which the p orbital along the axis of Vzz holds 0.97 electrons, and the two across it 1.45 each on average. These counts move charge from anions to cations, so they compare only between sites with like neighbours, and to about 0.03 electron. In our tests such counts followed large changes of a gradient, but not always those of about 10%. In a few test crystals an s electron was worth about −19 mm/s of shift, and a p electron +1.", "The remaining notes are on the crystal's structure and ground state.", "The ground state's bands, in r²SCAN+rVV10, touch or overlap only slightly, and that functional can close a real gap."]}, "run_times": {"this_property": ["r²SCAN+rVV10 single point with electric field gradients, 2 runs (9 atoms): 18 s (648 k-points) and 39 s (1,617 k-points) on 16 vCPUs (AMD EPYC).", "r²SCAN+rVV10 single point (9 atoms, 300 k-points): 19 s on 16 vCPUs (AMD EPYC).", "Together these used 20 vCPU-minutes."]}}